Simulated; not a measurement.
{"formula": "CrFeCo14", "space_group": "P4/mmm", "property": "magnetic ground state among collinear orders", "method": {"name": "r²SCAN", "program": "dft", "known_error": "On metals of V to Ni other than oxides and halides in our tests, it told rightly whether a magnet has a net moment or is an antiferromagnet in 82 of 96, made strong magnets' net moments 14% too large on average, and gave moments to 13 of 22 that have no magnetic order. Its competing phases and elements may have used any of our builds. Put on one zero, their energies agreed within 0.13 meV per atom in nine of ten, but about one magnetic run in fifty ended in another state."}, "notes": ["The moments are spins alone, and a site's is that within a sphere whose radius is about 0.4 of its atom's shortest bond.", "A label such as Co1 counts that element's sites, in the structure's order.", "Moments that are too large can reverse the polarisation's sign, as they do in iron.", "r²SCAN puts the magnetic metals Cr, Fe and Co too low in energy beside many of their compounds, so one that has been made can seem unstable, most of all where that element is among its competing phases.", "In our tests r²SCAN made most magnetic metals' net moments too large, a few by over half. A weak moment can be several times too large, and even a large one may not be real."], "caution": "Some of these results are doubtful; see the notes after them.", "values": {"magnetic_order": "ferrimagnetic", "kind_of_order_is_decided_in_this_method": true, "net_moment_μB_per_formula_unit": 24.79, "magnetisation_T": 1.64, "site_moments_μB": {"Cr": -2.74, "Fe": 3.04, "Co1": 2.05, "Co2": 1.98, "Co3": 1.92, "Co4": 1.77, "Co5": 1.86}, "spin_polarisation_at_fermi_level_percent": -68, "list_of_orders": [{"order": "the ground state's order (spins opposed in none of the Co2–Co5 pairs at 2.46 Å, none of the Co1–Co5 pairs at 2.47 Å, all of the Co4–Cr pairs at 2.48 Å and none of the Co4–Fe pairs at 2.48 Å)", "energy_meV_per_magnetic_atom": -5.6}, {"order": "parallel spins", "energy_meV_per_magnetic_atom": 0}, {"order": "spins opposed in none of the Co2–Co5 pairs at 2.46 Å, none of the Co1–Co5 pairs at 2.47 Å, half of the Co4–Cr pairs at 2.48 Å and half of the Co4–Fe pairs at 2.48 Å", "energy_meV_per_magnetic_atom": 40}, {"order": "Co opposed to Cr and Fe (spins opposed in none of the Co2–Co5 pairs at 2.46 Å, none of the Co1–Co5 pairs at 2.47 Å, all of the Co4–Cr pairs at 2.48 Å and all of the Co4–Fe pairs at 2.48 Å)", "energy_meV_per_magnetic_atom": 70}, {"order": "Cr and Co opposed to Fe (spins opposed in none of the Co2–Co5 pairs at 2.46 Å, none of the Co1–Co5 pairs at 2.47 Å, none of the Co4–Cr pairs at 2.48 Å and all of the Co4–Fe pairs at 2.48 Å)", "energy_meV_per_magnetic_atom": 97}, {"order": "spins opposed in all of the Co2–Co5 pairs at 2.46 Å, all of the Co1–Co5 pairs at 2.47 Å, all of the Co4–Cr pairs at 2.48 Å and none of the Co4–Fe pairs at 2.48 Å", "energy_meV_per_magnetic_atom": 121}]}, "structure": {"cell": {"a": 5.002, "c": 7.055}, "sites": [["Cr", "1a", 0, 0, 0], ["Fe", "1c", 0.5, 0.5, 0], ["Co", "1b", 0, 0, 0.5], ["Co", "1d", 0.5, 0.5, 0.5], ["Co", "2e", 0, 0.5, 0.5], ["Co", "2f", 0, 0.5, 0], ["Co", "8r", 0.2502, 0.2502, 0.254]], "relaxed_in": "r²SCAN", "starting_structure": "a calculated one from the Alexandria database"}, "ground_state": {"method": "r²SCAN", "program": "dft", "energy_above_hull_meV_per_atom": 84}, "notes_on_the_results": {"notes": ["By their coarse meshes of k-points, the list's energies can be several meV off.", "The polarisation is averaged over about 0.1 eV, and is negative since it favours the minority spin.", "Spins are parallel out to 2.48 Å, and opposed in all of the Co4–Cr pairs at 2.50 Å and in none of the Co4–Fe pairs at 2.50 Å.", "This is the lowest state found from 90 collinear starts. The list's distances and energies, per Cr or Fe or Co atom, are from rougher runs with fewer k-points, on the structure relaxed from parallel spins. With the two compared states relaxed and with the full k-points, this state lies 11.3 meV per Cr or Fe or Co atom below parallel spins. The list leaves out further states, from +87 up."]}}